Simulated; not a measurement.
{"material": "amorphous SiO₂/largely crystalline HfO₂ with an oxide layer of 50% Ba and 50% P", "family": "dipole layers between amorphous silica and largely crystalline hafnia", "design": {"dopant": "P", "codopant": "Ba", "share": 50}, "added_cations_1e14_per_cm2": {"Ba": 3.63, "P": 3.63}, "method": "Learned potentials made this structure. NEP89 quenched the two films, and PET-MAD relaxed them, and then, with every mass set to 25 u, melted the middle of the stack at 5000 K, held it at 3200 K for 4.5 ps, cooled it to 1400 K in 9 ps and then to 100 K, and relaxed it. r²SCAN at 500 eV (PAW, Γ point, dipole correction) then relaxed it for up to 12 steps, towards 0.12 eV/Å. Atoms tagged 0 stayed where the potentials put them, and those tagged 2 moved as one body. The undoped stacks' and crystalline oxides' values were calculated beforehand in the DFT code, with the same PAW files. A threshold shift is the vacuum step of a blank, which is the same stack with a layer of HfO₂, less this stack's. In trials with P alone, no chain of bonds joined the silica to the hafnia in 3 of 16 cells. The shift of such a cell is that of two separate faces with the oxide between them, and not of a bonded gate stack.", "check_against_measurements": "This method missed its check: for six elements, differences between mean shifts were 0.32 V off, where 0.25 was allowed and predicting no change gives 0.44. That supports a large change's direction, and not its size. The other quantities are unchecked. No measured shift was compared for Ba. No measured shift was compared for P.", "limits": "There is no silicon channel, gate metal or fixed charge, and the layer was put at the interface by hand. The potentials have no explicit long-range electrostatics. PET-MAD's energies favour large dipoles more than r²SCAN's do, so it probably exaggerates differences between layers. The slab's free faces can set its gap. The melt's height is fixed by an assumed volume for each oxide, which the added thickness mostly repeats.", "note": "This is one small glass. Its step scatters from glass to glass by 0.6 to 1.2 V, depending on the layer, so only the mean of many is a prediction. A state's shares are as the DFT code divides it among the atoms, and another division would give other shares.", "zero_of_the_shifts": "The blank only adds HfO₂ to HfO₂, which should shift nothing, yet its vacuum step lies 0.26 ± 0.05 V from that of the stack with no layer, for an unknown cause. So the zero of these shifts is unsure by about that much, and those from the blank were mostly more negative than the measured ones.", "threshold_shift_of_all_cells_V": {"mean": -0.84, "standard_error": 0.082, "cells": 128, "mean_from_the_stack_with_no_layer": -0.575}, "r2SCAN": {"vacuum_step_hafnia_less_silica_eV": -1.27, "slab_gap_eV": 3.202, "highest_filled_state_shares": {"O": 0.95, "Si": 0.03, "Hf": 0.0, "Ba": 0.02, "P": 0.0}, "lowest_empty_state_shares": {"O": 0.39, "Si": 0.0, "Hf": 0.61, "Ba": 0.0, "P": 0.0}, "threshold_shift_V": -0.636, "largest_force_left_eV_per_angstrom": 0.1, "dopants": {"Ba": {"effective_coordination_number": 5.29, "oxygen_bond_angstrom": 2.733, "share_of_its_oxygens_on_Si": 0.48, "share_of_its_oxygens_on_Hf": 0.38}, "P": {"effective_coordination_number": 3.86, "oxygen_bond_angstrom": 1.54, "share_of_its_oxygens_on_Si": 0.27, "share_of_its_oxygens_on_Hf": 0.53}}, "Si_O_Si_bridges": 44, "oxygens_on_one_Si": 9, "O_O_bonds": 0}, "structure_from_the_learned_potentials": {"cell_angstrom": [10.5, 10.5, 30.0], "elements": "O O O O O Si O Si O O O O Si O Si O Si O Si O O O O Si O Si Si Si O Si O O O Si O Si Si O Si Si O O Si O O Si O Si O O O O O O O Si Si O O O O Si O O O O O O Si O O Si O Hf O O O O Hf Hf O O Hf O O Hf O O Hf O Hf O O O O O Hf O Hf O O O O O O O Hf O O O Hf Hf Hf O O Hf O Hf Hf O O O Hf Hf Hf O O O O O O Hf Hf Hf O O Hf O O O O O O Hf Ba O O O O O Ba O O O Ba P O P O O P P O Ba O O", "tags": "0001011101010110011000000001011011100000001011011100110001011111101111011222212112112211212122221211222212212112211212122211112221121112111112121111111111111111111111", "positions_angstrom": [[1.98, 3.914, 7.921], [7.871, 2.614, 8.039], [5.545, 5.747, 6.543], [4.275, 7.651, 9.898], [4.013, 0.08, 5.962], [1.796, 2.794, 12.837], [3.502, 4.474, 10.489], [2.207, 5.194, 11.055], [9.98, 6.447, 5.161], [5.32, 0.431, 12.13], [4.756, 4.007, 8.31], [3.14, 2.03, 12.318], [0.583, 4.335, 8.65], [6.391, 9.134, 10.422], [3.217, 8.253, 11.479], [0.914, 9.46, 8.9], [7.845, 2.907, 6.424], [0.939, 5.039, 10.06], [2.09, 10.467, 9.501], [8.814, 4.104, 5.902], [8.344, 1.584, 5.588], [6.611, 7.559, 8.22], [1.002, 4.284, 5.507], [5.262, 9.753, 6.579], [1.362, 9.98, 6.386], [8.335, 0.04, 6.11], [10.143, 5.045, 6.001], [10.474, 1.005, 11.206], [5.351, 8.254, 5.955], [7.427, 8.603, 14.549], [9.127, 1.217, 10.248], [2.798, 0.661, 8.214], [1.871, 4.389, 12.482], [5.862, 9.398, 11.982], [5.514, 2.834, 13.146], [9.176, 7.733, 5.799], [5.084, 4.227, 6.741], [10.095, 8.07, 7.096], [2.203, 3.553, 6.333], [0.196, 9.522, 7.451], [6.27, 3.27, 6.173], [4.989, 9.603, 8.166], [4.731, 1.914, 11.997], [9.394, 0.018, 7.366], [8.221, 3.557, 10.473], [4.918, 4.023, 9.904], [2.123, 1.965, 6.028], [7.117, 5.632, 13.639], [7.11, 9.136, 12.987], [6.102, 5.0, 10.38], [6.756, 10.362, 6.45], [8.835, 9.25, 5.182], [2.497, 6.713, 11.408], [4.701, 8.333, 12.29], [10.26, 2.956, 8.823], [2.582, 0.539, 6.615], [6.294, 7.138, 6.672], [2.936, 9.623, 10.547], [7.734, 7.048, 5.992], [6.13, 8.77, 15.498], [7.923, 5.338, 12.314], [7.707, 5.08, 10.693], [8.749, 9.267, 15.135], [5.455, 5.422, 13.307], [1.282, 1.134, 10.242], [10.331, 5.324, 7.604], [5.12, 2.524, 10.553], [8.507, 6.172, 9.928], [8.805, 2.563, 9.374], [7.583, 6.952, 14.355], [3.7, 4.014, 5.924], [5.476, 8.407, 9.196], [8.778, 2.172, 21.243], [1.786, 7.393, 23.311], [5.283, 0.71, 24.839], [0.035, 1.023, 23.013], [5.282, 3.517, 24.777], [1.461, 4.761, 20.496], [8.786, 2.143, 23.306], [4.918, 1.096, 19.148], [3.487, 2.55, 19.121], [1.783, 0.71, 24.834], [5.128, 8.558, 17.209], [6.988, 1.362, 18.927], [5.287, 8.77, 24.785], [5.286, 7.394, 23.316], [1.337, 9.86, 17.564], [8.835, 4.588, 20.391], [3.536, 10.058, 24.411], [1.833, 7.979, 21.159], [0.037, 10.06, 24.409], [8.804, 7.366, 21.029], [3.535, 1.024, 23.019], [8.786, 5.958, 24.836], [5.28, 5.956, 24.839], [7.039, 8.802, 22.834], [1.963, 7.975, 17.703], [0.035, 6.276, 23.017], [0.031, 3.34, 20.582], [4.792, 10.488, 17.575], [1.784, 5.956, 24.832], [3.535, 6.277, 23.016], [1.782, 3.517, 24.772], [7.034, 6.278, 23.024], [6.936, 4.266, 14.631], [3.528, 3.546, 22.822], [0.032, 4.806, 24.401], [6.337, 4.186, 18.59], [0.035, 8.797, 22.831], [0.042, 7.661, 18.965], [3.639, 8.836, 20.717], [3.531, 4.807, 24.403], [5.284, 2.142, 23.31], [0.209, 2.288, 18.94], [3.257, 0.138, 19.944], [7.036, 10.06, 24.415], [5.21, 7.627, 21.229], [1.784, 2.142, 23.303], [7.372, 0.857, 20.759], [1.788, 8.768, 24.78], [8.784, 3.518, 24.775], [0.03, 3.548, 22.818], [1.733, 1.012, 18.794], [6.932, 8.3, 20.414], [10.47, 8.778, 20.696], [5.685, 2.289, 21.048], [7.033, 3.551, 22.824], [7.035, 1.028, 23.025], [8.787, 8.769, 24.788], [0.565, 10.423, 20.016], [5.478, 6.368, 17.454], [7.033, 4.808, 24.408], [6.633, 4.143, 20.709], [3.153, 3.817, 20.663], [6.791, 8.602, 18.485], [8.79, 0.711, 24.836], [9.162, 6.15, 19.215], [3.616, 8.119, 18.845], [4.886, 4.85, 20.906], [5.684, 10.088, 20.569], [3.311, 8.137, 16.263], [3.544, 8.8, 22.829], [1.784, 2.312, 21.223], [8.786, 7.396, 23.317], [3.092, 6.559, 14.321], [0.804, 6.64, 16.34], [6.926, 6.23, 19.671], [2.323, 8.61, 12.846], [8.486, 9.77, 20.437], [2.095, 1.947, 16.861], [8.844, 0.047, 17.476], [1.815, 2.52, 14.452], [7.969, 5.872, 17.562], [4.318, 4.006, 15.08], [9.027, 8.468, 10.287], [1.058, 5.347, 17.166], [0.393, 2.165, 12.317], [5.443, 4.027, 14.14], [10.294, 1.931, 15.817], [1.137, 4.177, 16.079], [6.572, 5.652, 18.185], [1.143, 2.571, 15.887], [10.247, 10.116, 11.918], [0.713, 9.885, 14.241], [10.414, 4.97, 18.101], [2.346, 5.651, 17.89]]}, "structure_after_r2SCAN": {"cell_angstrom": [10.5, 10.5, 30.0], "elements": "O O O O O Si O Si O O O O Si O Si O Si O Si O O O O Si O Si Si Si O Si O O O Si O Si Si O Si Si O O Si O O Si O Si O O O O O O O Si Si O O O O Si O O O O O O Si O O Si O Hf O O O O Hf Hf O O Hf O O Hf O O Hf O Hf O O O O O Hf O Hf O O O O O O O Hf O O O Hf Hf Hf O O Hf O Hf Hf O O O Hf Hf Hf O O O O O O Hf Hf Hf O O Hf O O O O O O Hf Ba O O O O O Ba O O O Ba P O P O O P P O Ba O O", "tags": "0001011101010110011000000001011011100000001011011100110001011111101111011222212112112211212122221211222212212112211212122211112221121112111112121111111111111111111111", "positions_angstrom": [[1.98, 3.914, 7.921], [7.871, 2.614, 8.039], [5.545, 5.747, 6.543], [4.286, 7.667, 9.897], [4.013, 0.08, 5.962], [1.768, 2.89, 12.724], [3.53, 4.57, 10.469], [2.216, 5.272, 11.004], [9.98, 6.447, 5.161], [5.286, 0.478, 12.094], [4.756, 4.007, 8.31], [3.104, 2.088, 12.248], [0.583, 4.335, 8.65], [6.388, 9.187, 10.374], [3.243, 8.293, 11.432], [0.914, 9.46, 8.9], [7.845, 2.907, 6.424], [0.94, 5.057, 10.04], [2.08, 10.479, 9.493], [8.814, 4.104, 5.902], [8.344, 1.584, 5.588], [6.611, 7.559, 8.22], [1.002, 4.284, 5.507], [5.262, 9.753, 6.579], [1.362, 9.98, 6.386], [8.335, 0.04, 6.11], [10.143, 5.045, 6.001], [10.461, 1.068, 11.183], [5.351, 8.254, 5.955], [7.362, 8.722, 14.445], [9.103, 1.228, 10.234], [2.798, 0.661, 8.214], [1.896, 4.487, 12.434], [5.853, 9.46, 11.923], [5.463, 2.861, 13.164], [9.176, 7.733, 5.799], [5.084, 4.227, 6.741], [10.095, 8.07, 7.096], [2.203, 3.553, 6.333], [0.196, 9.522, 7.451], [6.27, 3.27, 6.173], [4.989, 9.603, 8.166], [4.707, 1.965, 11.981], [9.394, 0.018, 7.366], [8.24, 3.599, 10.461], [4.935, 4.078, 9.896], [2.123, 1.965, 6.028], [7.025, 5.696, 13.617], [7.151, 9.22, 12.861], [6.127, 5.053, 10.343], [6.756, 10.362, 6.45], [8.835, 9.25, 5.182], [2.452, 6.797, 11.337], [4.723, 8.373, 12.257], [10.26, 2.956, 8.823], [2.582, 0.539, 6.615], [6.294, 7.138, 6.672], [2.974, 9.666, 10.511], [7.734, 7.048, 5.992], [6.0, 9.003, 15.27], [7.875, 5.344, 12.335], [7.724, 5.119, 10.701], [8.671, 9.377, 15.056], [5.373, 5.446, 13.25], [1.265, 1.146, 10.212], [10.331, 5.324, 7.604], [5.13, 2.591, 10.558], [8.534, 6.237, 9.982], [8.798, 2.582, 9.371], [7.436, 7.059, 14.287], [3.7, 4.014, 5.924], [5.488, 8.415, 9.183], [8.469, 2.461, 20.926], [1.497, 7.675, 22.987], [4.994, 0.992, 24.515], [-0.254, 1.306, 22.688], [4.993, 3.799, 24.453], [1.16, 5.031, 20.14], [8.497, 2.425, 22.982], [4.645, 1.389, 18.827], [3.232, 2.848, 18.85], [1.494, 0.993, 24.51], [4.862, 8.876, 16.898], [6.713, 1.663, 18.648], [4.998, 9.052, 24.461], [4.997, 7.676, 22.992], [1.08, 10.164, 17.321], [8.553, 4.867, 20.009], [3.247, 10.341, 24.086], [1.559, 8.242, 20.837], [-0.252, 10.343, 24.084], [8.522, 7.614, 20.696], [3.246, 1.307, 22.695], [8.497, 6.24, 24.512], [4.992, 6.239, 24.515], [6.75, 9.084, 22.51], [1.698, 8.272, 17.428], [-0.254, 6.559, 22.693], [-0.281, 3.615, 20.274], [4.518, 10.796, 17.24], [1.495, 6.239, 24.508], [3.246, 6.56, 22.692], [1.493, 3.8, 24.448], [6.746, 6.56, 22.7], [6.836, 4.356, 14.643], [3.24, 3.829, 22.498], [-0.256, 5.088, 24.077], [6.031, 4.46, 18.235], [-0.254, 9.08, 22.507], [-0.23, 7.922, 18.631], [3.37, 9.116, 20.406], [3.242, 5.089, 24.079], [4.995, 2.425, 22.986], [-0.152, 2.535, 18.66], [3.009, 0.424, 19.65], [6.748, 10.342, 24.091], [4.927, 7.898, 20.911], [1.495, 2.424, 22.979], [7.089, 1.095, 20.458], [1.499, 9.05, 24.456], [8.495, 3.801, 24.451], [-0.259, 3.83, 22.494], [1.437, 1.313, 18.601], [6.653, 8.553, 20.095], [10.183, 9.015, 20.375], [5.399, 2.547, 20.743], [6.744, 3.834, 22.5], [6.746, 1.31, 22.701], [8.498, 9.052, 24.464], [0.285, 10.684, 19.781], [5.171, 6.645, 17.108], [6.744, 5.09, 24.084], [6.356, 4.373, 20.354], [2.866, 4.116, 20.353], [6.475, 8.886, 18.188], [8.501, 0.993, 24.512], [8.872, 6.425, 18.831], [3.35, 8.403, 18.536], [4.628, 5.111, 20.58], [5.407, 10.354, 20.256], [3.014, 8.475, 15.96], [3.255, 9.083, 22.505], [1.494, 2.579, 20.876], [8.497, 7.679, 22.992], [3.011, 6.593, 14.254], [0.555, 6.948, 15.958], [6.638, 6.505, 19.316], [2.348, 8.663, 12.796], [8.213, 10.024, 20.124], [1.799, 2.291, 16.735], [8.622, 0.498, 17.142], [1.729, 2.628, 14.328], [7.655, 6.142, 17.199], [4.227, 4.061, 15.049], [9.032, 8.546, 10.398], [0.786, 5.662, 16.786], [0.354, 2.33, 12.17], [5.359, 4.079, 14.122], [10.059, 2.272, 15.545], [0.948, 4.477, 15.713], [6.266, 5.927, 17.84], [0.925, 2.852, 15.662], [10.274, 10.212, 11.962], [0.813, 9.925, 14.26], [10.117, 5.267, 17.675], [2.061, 5.963, 17.54]]}, "run_times": ["melt and quench of 2 cells with the learned potential PET-MAD, 64 runs (166 atoms): 2,567 to 7,205 s each on 4 vCPUs (AMD EPYC, Intel Xeon).", "r²SCAN relaxation, 128 runs (166 atoms): 124 to 1,775 s each on 16 vCPUs (AMD EPYC, Intel Xeon).", "HSE06 single point, 4 runs (166 atoms): 391 to 830 s each on 16 vCPUs (AMD EPYC)."]}